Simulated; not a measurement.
{"formula": "Pd3Zn2", "space_group": "P4/mmm", "property": "Bader charges", "method": {"name": "r²SCAN, with Bader's analysis of the density", "program": "our DFT code", "known_error": "In our tests on over 100 crystals, our DFT code's and VASP's mean charges of an element differed by 0.01 e in the median, and by about 0.3 e at most, in perchlorates, where our DFT code's match a calculation with all the electrons."}, "notes": ["Sites are numbered by element in the order of the structure's list, and are given only where an element's atoms differ by 0.05 e or more.", "A Bader charge is not an oxidation state: in a salt it's usually smaller, and in an alloy it also counts how the atoms share the space.", "Our own script averages the atoms' charges, and gives any maximum of the density on a bond between two like atoms of a non-metal or metalloid to those atoms.", "Electrons between the atoms, as in an electride, count as an atom's unless the density has a maximum there."], "structure": {"cell": {"a": 2.888, "c": 16.95}, "sites": [["Pd", "1a", 0, 0, 0], ["Pd", "1d", 0.5, 0.5, 0.5], ["Pd", "2g", 0, 0, 0.1967], ["Pd", "2g", 0, 0, 0.388], ["Zn", "2h", 0.5, 0.5, 0.0989], ["Zn", "2h", 0.5, 0.5, 0.2963]], "relaxed_in": "r²SCAN", "starting_structure": "a calculated one from the Alexandria database"}, "values": {"mean_charges_e": {"Pd": -0.33, "Zn": 0.49}, "charges_of_unlike_sites_e": {"Pd1": -0.47, "Pd2": -0.06, "Pd3": -0.45, "Pd4": -0.26}, "mean_basin_volumes_Å3": {"Pd": 16.2, "Zn": 11.0}}, "ground_state": {"method": "r²SCAN", "program": "our DFT code", "energy_above_hull_meV_per_atom": 27, "magnetic_order": "none"}, "run_times": {"this_property": ["Our DFT code, r²SCAN single point with Bader charges (10 atoms, 576 k-points): 30 s on 4 vCPUs (AMD EPYC)."]}}